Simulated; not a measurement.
{"formula": "KAg2SbS4", "space_group": "I-42m", "property": "relaxed structure and ground state", "method": {"name": "PBE", "program": "dft", "in_general": "The crystal is relaxed with density functional theory in a plane-wave PAW code, using PBE, a GGA functional, with spin. DFT starts from a learned potential's guess (PET-MAD or PET-OMat) where that lies near the starting structure, and from the starting structure too where the guess goes far. A few collinear magnetic orders are tried wherever a moment survives, and the relaxation keeps the starting symmetry unless such an order lowers it. All this is at 0 K, for perfectly ordered crystals, without zero-point energy, spin–orbit coupling, a Hubbard U or long-range dispersion forces."}, "structure": {"cell": {"a": 6.784, "c": 9.256}, "sites": [["K", "2a", 0, 0, 0], ["Ag", "4d", 0, 0.5, 0.25], ["Sb", "2b", 0, 0, 0.5], ["S", "8i", 0.2013, 0.2013, 0.349]], "relaxed_in": "PBE", "starting_structure": "a measured one from the Crystallography Open Database", "before_relaxation": {"space_group": "I-42m", "cell": {"a": 6.886, "c": 8.438}, "sites": [["K", "2a", 0, 0, 0], ["Ag", "4d", 0, 0.5, 0.25], ["Sb", "2b", 0, 0, 0.5], ["S", "8i", 0.199, 0.199, 0.342]]}}, "values": {"volume_Å3_per_atom": 26.62, "density_g_per_cm3": 3.94, "formation_energy_eV_per_atom": -0.387, "band_gap_eV": 0.54, "least_direct_gap_eV": 1.1, "magnetic_order": "none"}, "measured": ["Measured at an unlisted temperature: a = 6.886 Å and c = 8.438 Å (Schimek et al., Journal of Solid State Chemistry, 1996; COD 1509659). The relaxed volume is 6.5% larger. In the measured cell, the relaxed fractional coordinates put every atom within 0.07 Å of its measured place."], "notes_on_the_results": {"notes": ["Relaxed KAg₂SbS₄: space group I-42m, 8 atoms in the primitive cell, 26.62 Å³ per atom, 3.94 g/cm³", "Neighbours: K has 8 S (4 at 3.19 and 4 at 3.76 Å) [distorted KS₈ triangular dodecahedron]. Ag has 4 S at 2.61 Å [AgS₄, with angles of 97 and 139°]. Sb has 4 S at 2.38 Å [SbS₄ tetrahedron]. S has 1 Sb at 2.38 Å, 2 Ag at 2.61 Å and 2 K at 3.19 and 3.76 Å.", "Formation energy: −0.387 eV per atom, from bcc K (space group Im-3m), fcc Ag (space group Fm-3m), rhombohedral Sb (space group R-3m) and orthorhombic S₈ (space group Fddd).", "Magnetism: no moments survive from a start with parallel spins.", "Band gap (PBE): 0.54 eV, indirect, from the zone-boundary point k = (0, 0, 1) to Γ. The least direct gap is 1.10 eV, at Γ. Here k is in the reciprocal axes of the conventional cell."]}, "run_times": {"this_calculation": ["PBE single point, 3 runs (8 atoms): from 6 s (6×6×6 k-mesh) to 12 s (192 k-points) on 4 vCPUs, summing to 29 s.", "PBE relaxation (8 atoms, 5×5×5 k-mesh, 7 steps): 20 s on 4 vCPUs (Intel Xeon).", "PBE single point with band energies, 2 runs (8 atoms, 5×5×5 k-mesh): 16 s (bands at 11 k-points) and 32 s (bands at 59 k-points) on 4 vCPUs (Intel Xeon).", "Together these used 6.5 vCPU-minutes."]}}